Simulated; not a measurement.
{"formula": "SnCN2", "space_group": "P6_3/mmc", "property": "lattice thermal conductivity", "of": {"temperature_K": 300}, "method": {"name": "harmonic phonons by finite displacements in r²SCAN", "program": "Our DFT code for the forces and phonopy 4.13 for the interpolation, with our own scripts for the force constants and sums", "known_error": "In our tests of r²SCAN, 11 of 136 crystals with a measured structure had an imaginary mode, and in 7 crystals whose lowest mode was at 20i to 73i cm⁻¹, VASP's lay within 9 cm⁻¹ of it."}, "notes": ["The electrons are smeared by 0.15 eV, which weakens any anomaly that comes from the Fermi surface.", "In a metal an imaginary mode can depend on the functional: in our test on a compound without moments, one of about 70i cm⁻¹ in r²SCAN was a real 75 in PBEsol.", "The k-points can move a metal's low modes far: in our tests a denser mesh raised one by half in one metal, and made a large imaginary one real in another.", "The values leave out spin–orbit coupling."], "caution": "Some of these results are doubtful; see the notes after them.", "structure": {"cell": {"a": 3.895, "c": 10.003}, "sites": [["Sn", "2a", 0, 0, 0], ["C", "2c", "1/3", "2/3", 0.25], ["N", "4f", "1/3", "2/3", 0.127]], "relaxed_in": "r²SCAN", "starting_structure": "a calculated one from the Materials Project"}, "values": {"conductivity_W_per_m_K": null}, "ground_state": {"method": "r²SCAN", "program": "our DFT code", "energy_above_hull_meV_per_atom": 277, "magnetic_order": "none"}, "notes_on_the_results": {"notes": ["No conductivity was calculated, since the Boltzmann equation needs every phonon to be real.", "The imaginary modes weren't calculated again with more k-points, although too few can make one where the bands are steep.", "There are imaginary modes at 4 of the 4 wavevectors that were calculated. The lowest calculated mode is 284i cm⁻¹ at M. It has 95% of its kinetic energy on N, and moves the atoms mostly perpendicular to c. N moves furthest. So the crystal, as calculated, would distort at 0 K.", "The remaining notes are on the crystal's structure and ground state.", "Another structure of this formula, one from the Materials Project in space group R-3m, lies 19 meV per atom below the crystal.", "The ground state's bands, in r²SCAN, touch or overlap only slightly, and that functional can close a real gap."]}, "run_times": {"this_property": ["Our DFT code, r²SCAN single point (8 atoms, 1,152 k-points): 17 s on 4 vCPUs (AMD EPYC).", "Our DFT code, r²SCAN single point, 17 runs: from 19 s (8 atoms, 1,152 k-points) to 41 s (16 atoms, 576 k-points) on 16 vCPUs (AMD EPYC), summing to 8.6 min.", "phonopy, phonon spectrum and thermal properties from given force constants (8 atoms): 2 s on 4 vCPUs (AMD EPYC).", "phonopy, phonon density of states from given force constants (8 atoms): 2 s on 4 vCPUs (AMD EPYC).", "Together these used 2.3 vCPU-hours."]}}